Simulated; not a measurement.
{"formula": "HfRuPtCu", "space_group": "Pmmm", "property": "orbital make-up of the electronic states", "method": {"name": "r²SCAN, with Löwdin's projections of the states", "program": "our DFT code", "known_error": "In our tests on 61 crystals, our DFT code and VASP agreed within 0.05 eV on a centre and 1 point on a share nine times in ten, but another choice of orbitals often changes a share by 10 to 60% of itself, and typically moves a centre by 0.1 eV, or by 0.3 for an early metal's d and 0.7 for a metal's p."}, "notes": ["Our DFT code projects the states on free atoms' orbitals, made orthogonal by Löwdin's method, and our own script averages over energy, so counts and shares are approximate.", "A shell's centre is the mean energy of the middle 80% of its filled states, over all its element's atoms, and its marks are the means around their 10% and 90% points. Its count includes its share of the bonds, so a formally empty shell has one too.", "Energies are from the Fermi level, and states are counted down to −12 eV, or −17 for Hf 5d. A shell may have gaps between its marks, so its centre is a mean and needn't be a level. Weight in a distant band can pull a mark far out, and the centre too.", "Densities of states are of both spins, and are converged to about 5%, except beside narrow peaks and in dips. Those at the Fermi level are averaged over about 0.1 eV, so beside a steep edge they take in its tail.", "The rest of the states lies in shells that aren't named, such as most elements' outer s, or in no orbital, as between the atoms. Most metals' empty p shells aren't projected on, so their neighbours' counts and shares take in part of that weight.", "These states are calculated without spin–orbit coupling, which would split Hf 5d and Pt 5d.", "The remaining notes are on the crystal's structure and ground state.", "The magnetic orders were compared without spin–orbit coupling, which is strong on Ru, and can change which is lowest."], "caution": "The crystal's structure or ground state is in some doubt; see the notes after the results.", "values": {"filled_shells": {"Hf 5d": {"electrons_per_atom": 3.0, "centre_eV": -3.13, "lower_mark_eV": -5.5, "upper_mark_eV": -0.8}, "Ru 4d": {"electrons_per_atom": 7.5, "centre_eV": -1.98, "lower_mark_eV": -4.7, "upper_mark_eV": -0.3}, "Pt 5d": {"electrons_per_atom": 8.9, "centre_eV": -3.73, "lower_mark_eV": -5.3, "upper_mark_eV": -1.4}, "Cu 3d": {"electrons_per_atom": 9.7, "centre_eV": -2.9, "lower_mark_eV": -4.4, "upper_mark_eV": -1.6}}, "states_at_the_fermi_level_per_eV_per_atom": 0.76, "mean_states_per_eV_per_atom_in_ranges_from_the_fermi_level": {"−1.5 to 0 eV": 1.0, "−0.3 to 0 eV": 1.02, "0 to 0.3 eV": 0.49, "0 to 1.5 eV": 0.27}, "shares_at_the_fermi_level_percent": {"Ru 4d": 54, "Pt 5d": 14, "Hf 5d": 11, "Cu 3d": 9, "the rest": 13}, "states_at_the_fermi_level_per_eV_per_atom_of_its_element": {"Hf 5d": 0.33, "Ru 4d": 1.64, "Pt 5d": 0.41, "Cu 3d": 0.27}}, "structure": {"cell": {"a": 3.682, "b": 3.946, "c": 4.12}, "sites": [["Hf", "1a", 0, 0, 0], ["Ru", "1f", 0.5, 0.5, 0], ["Pt", "1d", 0.5, 0, 0.5], ["Cu", "1g", 0, 0.5, 0.5]], "relaxed_in": "r²SCAN", "starting_structure": "a calculated one from the Alexandria database"}, "ground_state": {"method": "r²SCAN", "program": "our DFT code", "energy_above_hull_meV_per_atom": 75, "magnetic_order": "ferromagnetic"}, "notes_on_the_results": {"notes": ["Within 1.5 eV of the Fermi level the density of states, per eV and atom and averaged over about 0.1 eV, is highest (1.13) at −0.30 eV. Within 1.5 eV of the Fermi level it is lowest (0.12) at +0.75 eV.", "The remaining notes are on the crystal's structure and ground state.", "DFT often gives a metal weak moments that the real one lacks, so this one's may not be real."]}, "run_times": {"this_property": ["Our DFT code, r²SCAN single point with density of states (4 atoms, 810 k-points, 4,896-point k-mesh for the density of states, spin-polarised): 30 s on 16 vCPUs (AMD EPYC)."]}}